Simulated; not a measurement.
{"formula": "C6H6BrClKNO3S", "space_group": "P2_1/c", "property": "band gap", "method": {"name": "HSE06, without phonons or spin–orbit coupling, but for the values that name the coupling", "program": "dft", "known_error": "In our tests on crystals other than halides to which it gave 4 to 6 eV, HSE06 missed 14 measured band gaps by 0.4 eV on average, nearly always too narrow, and 28 edges of absorption by as much, either way."}, "notes": ["Coordinates of k are in the reciprocal axes of the conventional cell."], "values": {"band_gap_eV": 4.19, "gap_type": "indirect", "valence_top_at": "zone-boundary point k = (0.5, 0, −0.5)", "conduction_bottom_at": "Γ", "least_direct_gap_eV": 4.25, "least_direct_gap_at": "Γ", "band_gap_with_spin_orbit_eV": 4.19}, "structure": {"cell": {"a": 15.489, "b": 9.92, "c": 6.65, "beta": 99.96}, "sites": [["K", "4e", 0.0591, 0.1147, 0.3779], ["C", "4e", 0.266, 0.0569, 0.8823], ["C", "4e", 0.3067, 0.1819, 0.8936], ["C", "4e", 0.3065, 0.5566, 0.3174], ["C", "4e", 0.3896, 0.1944, 0.8419], ["C", "4e", 0.3889, 0.5448, 0.264], ["C", "4e", 0.4298, 0.0807, 0.779], ["O", "4e", 0.0511, 0.7021, 0.8617], ["O", "4e", 0.099, 0.0047, 0.7673], ["O", "4e", 0.1441, 0.1667, 0.047], ["N", "4e", 0.1617, 0.5897, 0.5932], ["H", "4e", 0.0782, 0.6645, 0.7521], ["H", "4e", 0.0971, 0.7416, 0.4381], ["H", "4e", 0.2743, 0.2694, 0.9427], ["H", "4e", 0.2747, 0.6542, 0.3124], ["H", "4e", 0.4221, 0.2086, 0.3504], ["H", "4e", 0.4219, 0.6324, 0.2168], ["S", "4e", 0.1609, 0.0392, 0.951], ["Br", "4e", 0.2452, 0.5649, 0.8394], ["Cl", "4e", 0.4651, 0.5938, 0.7767]], "relaxed_in": "r²SCAN+rVV10", "starting_structure": "a measured one from the Crystallography Open Database"}, "ground_state": {"method": "r²SCAN+rVV10", "program": "dft", "energy_above_hull_meV_per_atom": 347, "band_gap_eV": 3.2, "magnetic_order": "none"}, "notes_on_the_results": {"notes": ["Spin–orbit coupling doesn't change the gap in r²SCAN on this structure, and so is taken not to change HSE06's."]}, "run_times": {"this_property": ["HSE06 single point with band energies (80 atoms, 6 k-points, bands at 6 k-points): 43 s on 32 vCPUs (AMD EPYC).", "r²SCAN single point, 2 runs (80 atoms): 13 s (12 k-points) and 29 s (40 k-points) on 16 vCPUs (AMD EPYC).", "r²SCAN single point with band energies, 2 runs (80 atoms, 12 k-points): 26 s (bands at 20 k-points) and 47 s (bands at 46 k-points) on 16 vCPUs (AMD EPYC).", "r²SCAN+SOC single point with band energies (80 atoms, 12 k-points, with a search for the band edges over many further k-points): 55 s on 16 vCPUs (AMD EPYC).", "Together these used 68 vCPU-minutes.", "Of these, the runs added for a study of the band edges with spin–orbit coupling (methods run: r²SCAN, r²SCAN+SOC) used 45 vCPU-minutes.", "A calculation may also rest on runs that weren't added for it."]}}